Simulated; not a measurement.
{"formula": "ZrNbO4", "space_group": "Cmmm", "property": "altermagnetism and spin splitting", "method": {"name": "r²SCAN", "program": "dft", "known_error": "Its classing of a given order agreed with a second analysis for all 137 antiferromagnets in our tests, so it is as sure as the calculated order and structure."}, "notes": ["These values belong to the calculated collinear order, which may well not be the real one, and another order would have others.", "The remaining notes are on the crystal's structure and ground state.", "r²SCAN can choose the wrong magnetic order, or give one to a crystal that really has none."], "caution": "The crystal's structure or ground state is in some doubt; see the notes after the results.", "structure": {"cell": {"a": 6.793, "b": 6.861, "c": 3.2}, "sites": [["Zr", "2a", 0, 0, 0], ["Nb", "2c", 0.5, 0, 0.5], ["O", "4h", 0.1993, 0, 0.5], ["O", "4i", 0, 0.3077, 0]], "relaxed_in": "r²SCAN", "starting_structure": "a calculated one from the Alexandria database"}, "values": {"is_altermagnet": false, "largest_spin_moment_within_a_sphere_μB": 0.45}, "ground_state": {"method": "r²SCAN", "program": "dft", "energy_above_hull_meV_per_atom": 105, "magnetic_order": "antiferromagnetic"}, "notes_on_the_results": {"notes": ["In the calculated order, spins are parallel out to 3.20 Å, and opposed in half of the Nb–Nb pairs at 4.83 Å and in half at 5.79 Å. The real crystal's pattern can be another.", "It isn't an altermagnet, since a translation takes one spin's atoms to the other's, which makes the two spins' bands the same at every k-point. None of the orders that were searched is one.", "The remaining notes are on the crystal's structure and ground state.", "Another structure of this formula, one from the Materials Project in space group C2/c, lies 26 meV per atom below the crystal.", "In its magnetic order, a distortion strains the crystal by up to 0.8% and shifts atoms by up to 0.05 Å, which is averaged out in the structure that is given.", "Without a U, the gap in r²SCAN of a compound with moments on an open d shell can be several times too narrow."]}}